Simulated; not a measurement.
{"formula": "Tl5YTe4", "space_group": "C2/m", "property": "orbital make-up of the electronic states", "method": {"name": "r²SCAN+rVV10, with Löwdin's projections of the states", "program": "our DFT code", "known_error": "In our tests on 61 crystals, our DFT code and VASP agreed within 0.05 eV on a centre and 1 point on a share nine times in ten, but another choice of orbitals often changes a share by 10 to 60% of itself, and typically moves a centre by 0.1 eV, or by 0.3 for an early metal's d and 0.7 for a metal's p."}, "notes": ["Our DFT code projects the states on free atoms' orbitals, made orthogonal by Löwdin's method, and our own script averages over energy, so counts and shares are approximate.", "A shell's centre is the mean energy of the middle 80% of its filled states, over all its element's atoms, and its marks are the means around their 10% and 90% points. Its count includes its share of the bonds, so a formally empty shell has one too.", "Energies are from the valence-band top, and states are counted down to −17 eV. A shell may have gaps between its marks, so its centre is a mean and needn't be a level. Weight in a distant band can pull a mark far out, and the centre too.", "The shares of the highest filled and the lowest empty state are means over any states that are degenerate with them. Those within 0.3 eV can differ, since a flatter band nearby can outweigh that state.", "The rest of the states lies in shells that aren't named, such as most elements' outer s, or in no orbital, as between the atoms. Most metals' empty p shells aren't projected on, so their neighbours' counts and shares take in part of that weight.", "The d shell of Y is wide enough to take in part of the neighbours' states, so its weight in the filled states can be too high.", "These states are calculated without spin–orbit coupling, which would split Te 5p and Tl 6p, and could mix or swap the make-up of the band edges.", "The remaining notes are on the crystal's structure and ground state.", "With spin–orbit coupling a gap in r²SCAN+rVV10 is usually too narrow, so it needn't be nearer the real one than the gap without."], "caution": "The crystal's structure or ground state is in some doubt; see the notes after the results.", "structure": {"cell": {"a": 18.61, "b": 4.571, "c": 8.895, "beta": 114.66}, "sites": [["Tl", "2a", 0, 0, 0], ["Tl", "4i", 0.2742, 0, 0.3847], ["Tl", "4i", 0.3584, 0, 0.9928], ["Y", "2c", 0, 0, 0.5], ["Te", "4i", 0.165, 0, 0.7853], ["Te", "4i", 0.4475, 0, 0.6725]], "relaxed_in": "r²SCAN+rVV10", "starting_structure": "a calculated one from the Alexandria database"}, "values": {"filled_shells": {"Tl 6s": {"electrons_per_atom": 1.8, "centre_eV": -5.34, "lower_mark_eV": -7.3, "upper_mark_eV": -1.5}, "Tl 6p": {"electrons_per_atom": 1.2, "centre_eV": null, "lower_mark_eV": null, "upper_mark_eV": -1.2}, "Y 4d": {"electrons_per_atom": 1.8, "centre_eV": null, "lower_mark_eV": null, "upper_mark_eV": -1.1}, "Te 5s": {"electrons_per_atom": 1.7, "centre_eV": -10.73, "lower_mark_eV": -12.0, "upper_mark_eV": -8.4}, "Te 5p": {"electrons_per_atom": 4.5, "centre_eV": -2.03, "lower_mark_eV": -4.7, "upper_mark_eV": -0.8}}, "shares_within_0.3_eV_of_the_valence_band_top_percent": {"Te 5p": 76, "Tl 6s": 14, "Tl 6p": 7, "Y 4d": 2, "the rest": 1}, "shares_within_0.3_eV_of_the_conduction_band_bottom_percent": {"Tl 6p": 75, "Te 5p": 11, "Te 5s": 7, "Tl 6s": 3, "Y 4d": 1, "the rest": 3}, "shares_of_the_highest_filled_state_percent": {"Te 5p": 82, "Tl 6s": 11, "Tl 6p": 5, "Te 5s": 1, "the rest": 1}, "shares_of_the_lowest_empty_state_percent": {"Tl 6p": 78, "Te 5p": 11, "Te 5s": 8, "Y 4d": 1, "the rest": 2}}, "ground_state": {"method": "r²SCAN+rVV10", "program": "our DFT code", "energy_above_hull_meV_per_atom": 46, "magnetic_order": "none"}, "notes_on_the_results": {"notes": ["Part of Tl 6p lies far down, among the s bands, which pull its lower mark down to −10.8 eV, and can pull its centre too, which comes out at −3.90 eV, so neither is given as a value.", "Part of Y 4d lies far down, among the s bands, which pull its lower mark down to −9.2 eV, and can pull its centre too, which comes out at −2.62 eV, so neither is given as a value.", "The remaining notes are on the crystal's structure and ground state.", "In r²SCAN+rVV10, a gap as narrow as this crystal's is often half the real one, or less."]}, "run_times": {"this_property": ["Our DFT code, r²SCAN+rVV10 single point with density of states (10 atoms, 196 k-points, 1,183-point k-mesh for the density of states): 31 s on 16 vCPUs (AMD EPYC)."]}}